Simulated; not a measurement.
{"series": "Guests making the same hops into vacancies of amorphous Ta₂N, in which only the guest changes", "guest": "Mo", "host": "amorphous Ta₂N", "what": "One Mo atom on a site of Ta, hopping into a vacancy of that site's element beside it. A real glass needn't diffuse by vacancies, which can close up, above all when it's warm.", "method": "Plane-wave PAW DFT in our DFT code, in neutral cells at the host's own lattice, with a Gaussian smearing of 0.1 eV and no vibrational terms. r²SCAN relaxed the atoms to about 0.025 eV/Å, and ran climbing-image elastic bands to 0.06, at the one k-point (¼, ¼, ¼) and without the program's default test that a top has only one unstable direction. Its energies are single points with a search for lower electronic states, on a shifted 2×2×2 mesh, with a smooth cutoff centred on 510 eV, and are extrapolated to no smearing. PBEsol and RPBE have the same structures, scaled to the host's volume in that functional, with no relaxation or search of their own, so a very low barrier can come out negative. They start from r²SCAN's state, or for a foreign guest from V to Ni afresh, with a moment on it.", "search": "The learned potential PET-MAD-S 1.6 tried 24 random vacancies, each with up to three of its nearest like atoms. 23 stayed open at both ends of a hop with a barrier, and each took its easiest such hop. r²SCAN ran 12 of them for the host's own atom, and these are among those that it confirmed. So they aren't a fair sample of all its sites, and probably favour that atom over a guest. A guest starts from that atom's band. The potential also relaxed three bowed paths for it, and r²SCAN ran the lowest that went another way, if that was about as low. Other neighbours' hops, and the vacancy's way back round the guest, weren't tried.", "definitions": "The substitution energy is that of exchanging a host atom for the guest, with both elements as reservoirs. It and the binding count from any lower state to which the host relaxed once its atom was put back (host_settled_by_eV). A vacancy's formation energy is against its own element too. The binding is positive where the guest makes the vacancy cheaper to form. The barrier is the path's top over its start. The activation over the host's own atom is the guest's barrier, less that atom's on the same hop and less the binding. An element's reference is its crystal, relaxed in each functional: body-centred cubic Mo; body-centred cubic Ta. A rate is (kT/h) exp(−barrier/kT), with that prefactor assumed, for a guest that is already at the start. It ignores the hop back, and so is no rate of diffusion. Neighbours lie within 0.45 Å of the sum of the two covalent radii. Charges and volumes are Bader's, and are null where the program warned of unstable basins at or beside the guest, and for Be, whose charges proved erratic. Moments are Hirshfeld's, and in a host that is otherwise no magnet a small one on the cell alone may be an artefact. atoms_near lists those within 3.6 Å of the guest, by their x, y and z from it in Å. band is at the one k-point, and gives each image's distance of the guest from its start in Å, and its energy in eV. Of the other bands, an unfinished one was usually stopped as too high, so its top is no saddle, and one to no well ends under 0.05 eV below its top. band's_warnings are the program's own codes. estimated_change_at_a_relaxed_volume_eV comes from the pressures and the bulk modulus, and isn't included in any value.", "lab_check": "This sort of host hasn't been checked. In metallic glasses, changes between guests in the main method's mean activation over the host's own atom missed those in measured activation energies of diffusion by 105% of their size.", "known_errors": "Sites differ, and one guest's barriers in one host scatter by a median 60% of their mean. A missed path leaves a barrier too high. Twice as many bowed paths from another seed moved 48 barriers by a mean of 0.000 eV (0.0% of their mean size). Going from the one k-point to the mesh moved 1309 barriers of voids and vacancies by a mean of 0.05 eV (5% of their mean size), and a 3×3×3 mesh then moved 16 voids' barriers by a mean of 0.02 eV (1% of their mean size). VASP's r²SCAN, on the same structures, differed from 23 barriers by a mean of 0.005 eV (0.5% of their mean size). The test of a top's order left 13 voids' barriers unchanged, 12 of them in metallic glasses. Three more, in trial cells of nitrides, gave no comparison, as the repeat found a lower start. No larger cell was tried.", "the_host": {"cells": "3 periodic cells with no surface, chosen from four or five for a low energy and no strong Bragg peak, though so small a cell can be partly ordered or demixed. Learned potentials quenched them from the melt (NEP89, under 1 GPa, at about 600 K/ps; PET-MAD-S 1.6 at about 3000 K/ps), with springs to keep hot anions from pairing. The learned PET-MAD-S 1.6 annealed each briefly and kept whichever of 460 or more local disturbances, swaps of unlike atoms among them, lowered it, and r²SCAN relaxed it to about zero stress. Such a glass can still settle further, and a deposited film can be more porous, less pure or crystalline.", "atoms_in_a_cell": {"N": 36, "Ta": 72}, "in_r²SCAN_without_spin": {"density_g_cm3": 14.87, "one_cell's_rough_bulk_modulus_GPa": 240, "states_at_the_Fermi_level_per_eV_and_atom": 0.42, "mean_Bader_charges_e": {"N": -1.76, "Ta": 0.88}}}, "over_the_hops": {"on_Ta_sites": {"substitution_energy_eV": {"count": 4, "mean": {"r²SCAN": 0.72, "PBEsol": 0.67, "RPBE": 0.65}, "r²SCAN's_range": [0.39, 1.24], "r²SCAN's_standard_error": 0.2, "methods'_agreement_beyond_0.05_eV": {"on_each_member's_sign": {"agree": 4, "disagree": 0}, "on_each_pair's_order": {"agree": 5, "disagree": 0, "too_close_to_tell": 1}}}, "binding_to_the_vacancy_eV": {"count": 4, "mean": {"r²SCAN": -0.14, "PBEsol": -0.13, "RPBE": -0.14}, "r²SCAN's_range": [-0.29, 0.14], "r²SCAN's_standard_error": 0.1, "methods'_agreement_beyond_0.05_eV": {"on_each_member's_sign": {"agree": 4, "disagree": 0}, "on_each_pair's_order": {"agree": 5, "disagree": 0, "too_close_to_tell": 1}}}, "barrier_eV": {"count": 4, "mean": {"r²SCAN": 0.5, "PBEsol": 0.54, "RPBE": 0.47}, "r²SCAN's_range": [0.21, 0.75], "r²SCAN's_standard_error": 0.11, "methods'_agreement_beyond_0.05_eV": {"on_each_member's_sign": {"agree": 4, "disagree": 0}, "on_each_pair's_order": {"agree": 5, "disagree": 0, "too_close_to_tell": 1}}}, "activation_over_the_host's_own_atom_eV": {"count": 4, "mean": {"r²SCAN": -0.03, "PBEsol": -0.01, "RPBE": -0.06}, "r²SCAN's_range": [-0.3, 0.09], "r²SCAN's_standard_error": 0.09, "methods'_agreement_beyond_0.05_eV": {"on_each_member's_sign": {"agree": 1, "disagree": 0, "too_close_to_tell": 3}, "on_each_pair's_order": {"agree": 4, "disagree": 0, "too_close_to_tell": 2}}}}}, "hops": [{"hop": 1, "cell": 1, "between_sites_of": "Ta", "barrier_eV": {"r²SCAN": 0.52, "PBEsol": 0.56, "RPBE": 0.46}, "end_over_start_eV": {"r²SCAN": -0.83, "PBEsol": -0.65, "RPBE": -0.79}, "substitution_energy_eV": {"r²SCAN": 0.43, "PBEsol": 0.39, "RPBE": 0.38}, "binding_to_the_vacancy_eV": {"r²SCAN": 0.14, "PBEsol": 0.06, "RPBE": 0.08}, "activation_over_the_host's_own_atom_eV": {"r²SCAN": 0.09, "PBEsol": 0.03, "RPBE": 0.02}, "barrier_of_the_host's_own_atom_eV": {"r²SCAN": 0.29, "PBEsol": 0.47, "RPBE": 0.35}, "vacancy's_formation_energy_with_no_guest_eV": {"r²SCAN": 2.66, "PBEsol": 2.77, "RPBE": 2.37}, "log10_of_the_hop's_rate_per_s": {"100 °C": {"r²SCAN": 5.8, "PBEsol": 5.4, "RPBE": 6.7, "spread": 1.3}, "400 °C": {"r²SCAN": 9.2, "PBEsol": 9.0, "RPBE": 9.7, "spread": 0.7}}, "in_r²SCAN": {"with_no_vacancy": {"distance_from_the_site_Å": 0.0, "neighbours": {"N": {"count": 3, "shortest_Å": 2.04, "mean_Å": 2.1}, "Ta": {"count": 9, "shortest_Å": 2.73, "mean_Å": 2.96}}, "charge_e": 0.48, "volume_Å³": 16.2, "moment_μB": 0.0}, "at_the_start": {"neighbours": {"N": {"count": 3, "shortest_Å": 2.03, "mean_Å": 2.09}, "Ta": {"count": 8, "shortest_Å": 2.66, "mean_Å": 2.94}}, "charge_e": 0.59, "volume_Å³": 17.6, "moment_μB": 0.0, "atoms_near": "N 1.00 1.00 -1.46; N 0.28 -1.06 1.78; N -1.45 0.17 -1.57; Ta 1.60 -2.06 0.51; Ta -2.80 -0.36 -0.11; Ta -0.89 2.25 -1.49; Ta -1.36 0.44 2.47; Ta 0.09 -0.60 -2.81; N 1.55 -1.73 -1.75; Ta -1.44 -2.32 1.41; Ta 2.88 -0.13 -1.32; Ta 1.71 0.10 2.71; N -2.87 1.23 1.28; N 0.31 1.51 3.19"}, "at_the_top": {"neighbours": {"N": {"count": 3, "shortest_Å": 1.97, "mean_Å": 2.24}, "Ta": {"count": 9, "shortest_Å": 2.65, "mean_Å": 3.05}}, "charge_e": 0.52, "volume_Å³": 17.8, "moment_μB": 0.0, "atoms_near": "N 0.62 0.72 -1.73; N -0.11 -1.44 1.60; N -1.88 -0.08 -1.78; Ta 1.23 -2.34 0.26; N -0.19 1.19 2.53; Ta 1.33 -0.25 2.51; Ta -1.26 1.93 -1.74; Ta -1.82 0.02 2.30; Ta -0.31 -0.94 -2.88; Ta 2.57 -0.47 -1.62; N 1.21 -2.09 -1.97; Ta -3.11 -0.72 -0.34; Ta 2.89 1.54 0.55; Ta -1.81 -2.67 1.25; N -3.20 0.89 1.05"}, "moving_most_across_the_top": "the guest", "at_the_end": {"neighbours": {"N": {"count": 3, "shortest_Å": 2.14, "mean_Å": 2.3}, "Ta": {"count": 9, "shortest_Å": 2.57, "mean_Å": 3.04}}, "charge_e": 0.26, "volume_Å³": 18.1, "moment_μB": 0.0}, "jump_Å": 3.07, "neighbours_left_behind": 8, "other_atoms_that_moved_over_1_Å": [], "band": [[0.0, 0.0], [0.5, 0.47], [1.0, 0.23], [1.6, 0.04], [1.9, -0.36], [2.0, -0.38], [2.4, -0.01], [2.7, -0.41], [3.4, -0.91], [3.8, -1.1], [3.1, -0.83]], "band's_warnings": ["neb_end_point"], "moved_with_spin": false, "rise_in_the_cell's_pressure_from_start_to_top_GPa": 0.03, "estimated_change_at_a_relaxed_volume_eV": {"barrier": 0.0}}}, {"hop": 2, "cell": 1, "between_sites_of": "Ta", "barrier_eV": {"r²SCAN": 0.75, "PBEsol": 0.68, "RPBE": 0.73}, "end_over_start_eV": {"PBEsol": -0.54, "RPBE": -0.49}, "substitution_energy_eV": {"r²SCAN": 0.84, "PBEsol": 0.81, "RPBE": 0.75}, "binding_to_the_vacancy_eV": {"r²SCAN": -0.12, "PBEsol": -0.09, "RPBE": -0.12}, "activation_over_the_host's_own_atom_eV": {"r²SCAN": -0.3, "PBEsol": -0.31, "RPBE": -0.3}, "barrier_of_the_host's_own_atom_eV": {"r²SCAN": 1.17, "PBEsol": 1.09, "RPBE": 1.15}, "vacancy's_formation_energy_with_no_guest_eV": {"PBEsol": 1.79, "RPBE": 1.34}, "log10_of_the_hop's_rate_per_s": {"100 °C": {"r²SCAN": 2.8, "PBEsol": 3.7, "RPBE": 3.0, "spread": 0.9}, "400 °C": {"r²SCAN": 7.5, "PBEsol": 8.0, "RPBE": 7.7, "spread": 0.5}}, "in_r²SCAN": {"with_no_vacancy": {"distance_from_the_site_Å": 0.3, "neighbours": {"N": {"count": 4, "shortest_Å": 2.01, "mean_Å": 2.17}, "Ta": {"count": 11, "shortest_Å": 2.61, "mean_Å": 3.09}}, "charge_e": 0.8, "volume_Å³": 14.0, "moment_μB": 0.0}, "at_the_start": {"neighbours": {"N": {"count": 4, "shortest_Å": 1.97, "mean_Å": 2.14}, "Ta": {"count": 10, "shortest_Å": 2.71, "mean_Å": 3.11}}, "charge_e": 0.95, "volume_Å³": 15.0, "moment_μB": 0.0}, "at_the_top": {"neighbours": {"N": {"count": 3, "shortest_Å": 2.02, "mean_Å": 2.1}, "Ta": {"count": 8, "shortest_Å": 2.55, "mean_Å": 3.0}}, "charge_e": 0.78, "volume_Å³": 15.2, "moment_μB": 0.0, "atoms_near": "N 1.92 0.31 0.52; N -1.67 -1.24 -0.04; N -1.40 1.52 0.74; Ta -0.58 2.10 -1.32; N -0.29 -1.39 -2.30; Ta -1.29 -1.37 1.99; Ta -2.20 -0.12 -1.78; Ta -0.20 -2.78 -0.57; Ta 2.41 -1.61 0.24; Ta 2.11 2.16 -0.24; N -0.62 0.15 3.16; Ta -0.33 3.25 1.23; N 2.78 -1.27 -1.79"}, "moving_most_across_the_top": "the guest", "at_the_end": {"neighbours": {"N": {"count": 3, "shortest_Å": 1.99, "mean_Å": 2.12}, "Ta": {"count": 9, "shortest_Å": 2.62, "mean_Å": 2.98}}, "charge_e": 0.6, "volume_Å³": 15.6, "moment_μB": 0.0}, "jump_Å": 2.45, "neighbours_left_behind": 8, "other_atoms_that_moved_over_1_Å": [], "band": [[0.0, 0.0], [0.0, 0.06], [0.1, 0.17], [0.7, 0.77], [1.0, 0.67], [1.3, 0.66], [1.8, 0.11], [2.1, -0.27], [2.5, -0.44]], "moved_with_spin": false, "rise_in_the_cell's_pressure_from_start_to_top_GPa": -0.78, "estimated_change_at_a_relaxed_volume_eV": {"barrier": -0.04}}}, {"hop": 3, "cell": 2, "between_sites_of": "Ta", "barrier_eV": {"r²SCAN": 0.51, "PBEsol": 0.53, "RPBE": 0.48}, "end_over_start_eV": {"r²SCAN": -0.08, "PBEsol": -0.14, "RPBE": 0.09}, "substitution_energy_eV": {"r²SCAN": 0.39, "PBEsol": 0.37, "RPBE": 0.36}, "binding_to_the_vacancy_eV": {"r²SCAN": -0.29, "PBEsol": -0.22, "RPBE": -0.28}, "activation_over_the_host's_own_atom_eV": {"r²SCAN": 0.09, "PBEsol": 0.16, "RPBE": 0.05}, "barrier_of_the_host's_own_atom_eV": {"r²SCAN": 0.72, "PBEsol": 0.58, "RPBE": 0.71}, "vacancy's_formation_energy_with_no_guest_eV": {"r²SCAN": 1.71, "PBEsol": 1.98, "RPBE": 1.4}, "log10_of_the_hop's_rate_per_s": {"100 °C": {"r²SCAN": 6.0, "PBEsol": 5.8, "RPBE": 6.4, "spread": 0.6}, "400 °C": {"r²SCAN": 9.3, "PBEsol": 9.2, "RPBE": 9.6, "spread": 0.4}}, "in_r²SCAN": {"with_no_vacancy": {"distance_from_the_site_Å": 0.0, "neighbours": {"N": {"count": 3, "shortest_Å": 2.13, "mean_Å": 2.33}, "Ta": {"count": 9, "shortest_Å": 2.64, "mean_Å": 2.91}}, "charge_e": -0.05, "volume_Å³": 17.6, "moment_μB": 0.0}, "at_the_start": {"neighbours": {"N": {"count": 2, "shortest_Å": 2.17, "mean_Å": 2.24}, "Ta": {"count": 9, "shortest_Å": 2.69, "mean_Å": 3.09}}, "charge_e": 0.09, "volume_Å³": 20.3, "moment_μB": 0.0}, "at_the_top": {"neighbours": {"N": {"count": 1, "shortest_Å": 2.11, "mean_Å": 2.11}, "Ta": {"count": 9, "shortest_Å": 2.63, "mean_Å": 3.03}}, "charge_e": -0.08, "volume_Å³": 20.3, "moment_μB": 0.3, "cell's_moment_μB": 0.4, "moment's_size_in_each_method_μB": {"r²SCAN": 0.3, "PBEsol": 0.0, "RPBE": 0.0}}, "moving_most_across_the_top": "Ta, 2.7 Å from the guest", "at_the_end": {"neighbours": {"N": {"count": 3, "shortest_Å": 2.14, "mean_Å": 2.28}, "Ta": {"count": 11, "shortest_Å": 2.6, "mean_Å": 3.16}}, "charge_e": 0.42, "volume_Å³": 18.0, "moment_μB": 0.0}, "jump_Å": 2.17, "neighbours_left_behind": 5, "other_atoms_that_moved_over_1_Å": [], "band": [[0.0, 0.0], [0.2, 0.11], [0.6, 0.61], [0.9, 0.24], [1.1, 0.34], [1.5, 0.43], [1.8, 0.4], [2.2, 0.13]], "moved_with_spin": false, "rise_in_the_cell's_pressure_from_start_to_top_GPa": -0.27, "estimated_change_at_a_relaxed_volume_eV": {"barrier": -0.01}}}, {"hop": 4, "cell": 3, "between_sites_of": "Ta", "barrier_eV": {"r²SCAN": 0.21, "PBEsol": 0.39, "RPBE": 0.22}, "end_over_start_eV": {"r²SCAN": -2.46, "PBEsol": -1.82, "RPBE": -2.38}, "substitution_energy_eV": {"r²SCAN": 1.24, "PBEsol": 1.12, "RPBE": 1.12}, "binding_to_the_vacancy_eV": {"r²SCAN": -0.28, "PBEsol": -0.28, "RPBE": -0.24}, "activation_over_the_host's_own_atom_eV": {"r²SCAN": -0.01, "PBEsol": 0.07, "RPBE": -0.01}, "barrier_of_the_host's_own_atom_eV": {"r²SCAN": 0.5, "PBEsol": 0.61, "RPBE": 0.48}, "vacancy's_formation_energy_with_no_guest_eV": {"PBEsol": 2.78, "RPBE": 2.59}, "log10_of_the_hop's_rate_per_s": {"100 °C": {"r²SCAN": 10.1, "PBEsol": 7.6, "RPBE": 9.9, "spread": 2.5}, "400 °C": {"r²SCAN": 11.6, "PBEsol": 10.2, "RPBE": 11.5, "spread": 1.4}}, "in_r²SCAN": {"with_no_vacancy": {"distance_from_the_site_Å": 0.1, "neighbours": {"N": {"count": 5, "shortest_Å": 2.15, "mean_Å": 2.19}, "Ta": {"count": 9, "shortest_Å": 2.76, "mean_Å": 3.04}}, "charge_e": 1.03, "volume_Å³": 13.7, "moment_μB": 0.0}, "at_the_start": {"neighbours": {"N": {"count": 5, "shortest_Å": 2.13, "mean_Å": 2.19}, "Ta": {"count": 8, "shortest_Å": 2.79, "mean_Å": 3.07}}, "charge_e": 1.15, "volume_Å³": 14.7, "moment_μB": 0.0}, "at_the_top": {"neighbours": {"N": {"count": 4, "shortest_Å": 2.09, "mean_Å": 2.2}, "Ta": {"count": 9, "shortest_Å": 2.61, "mean_Å": 3.21}}, "charge_e": 0.97, "volume_Å³": 16.6, "moment_μB": 0.0, "atoms_near": "N -1.75 1.13 -0.16; N -0.82 -1.97 -0.03; N 0.97 1.96 -0.43; N 2.01 -0.36 -1.13; Ta 2.45 0.75 0.50; Ta -2.69 -0.84 0.40; N -0.81 -0.82 -2.83; Ta -1.51 1.93 1.87; Ta -0.68 3.00 -0.98; Ta -2.23 1.07 -2.28; Ta 1.40 -1.30 -2.78; Ta 0.88 -3.23 0.55; Ta -0.85 -2.75 -1.96; Ta 1.10 1.03 3.21"}, "moving_most_across_the_top": "the guest", "at_the_end": {"neighbours": {"N": {"count": 1, "shortest_Å": 2.12, "mean_Å": 2.12}, "Ta": {"count": 10, "shortest_Å": 2.67, "mean_Å": 2.94}}, "charge_e": -0.26, "volume_Å³": 19.1, "moment_μB": 0.0}, "jump_Å": 2.73, "neighbours_left_behind": 9, "other_atoms_that_moved_over_1_Å": [], "band": [[0.0, 0.0], [0.8, 0.22], [1.4, -0.23], [1.6, -0.33], [2.1, -0.9], [2.5, -2.01], [2.7, -2.3]], "moved_with_spin": false, "rise_in_the_cell's_pressure_from_start_to_top_GPa": 0.2, "estimated_change_at_a_relaxed_volume_eV": {"barrier": 0.01}}}], "run_times": ["r²SCAN relaxations and elastic bands in our DFT code, for a hop into a vacancy, 8 runs (107 atoms): 35 to 75 s each on one H200.", "searches for lower electronic states, and single points in r²SCAN, PBEsol and RPBE, in our DFT code, 14 runs (107 to 108 atoms): 50 to 176 s each on one H200.", "a search for paths on the learned potential PET-MAD-S 1.6, 4 runs (107 atoms): 401 to 669 s each on 4 vCPUs (AMD EPYC, Intel Xeon).", "r²SCAN relaxations in our DFT code, of a guest on the host's site, 4 runs (108 atoms): 185 to 267 s each on 8 vCPUs (AMD EPYC).", "r²SCAN relaxation of an element's crystal in our DFT code, 2 runs (1 atoms): 9 to 11 s each on 8 vCPUs (AMD EPYC).", "PBEsol relaxation of an element's crystal in our DFT code, 2 runs (1 atoms): 7 to 8 s each on 8 vCPUs (AMD EPYC).", "RPBE relaxation of an element's crystal in our DFT code, 2 runs (1 atoms): 6 to 9 s each on 8 vCPUs (AMD EPYC).", "searches for lower electronic states, and single points in r²SCAN, PBEsol and RPBE, in our DFT code (108 atoms): 56 s on one H100."]}